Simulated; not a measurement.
{"material": "amorphous SiO₂/largely crystalline HfO₂ with an oxide layer of 75% Lu and 25% Dy", "family": "dipole layers between amorphous silica and largely crystalline hafnia", "design": {"dopant": "Dy", "codopant": "Lu", "share": 75}, "added_cations_1e14_per_cm2": {"Dy": 1.81, "Lu": 5.44}, "method": "Learned potentials made this structure. NEP89 quenched the two films, and PET-MAD relaxed them, and then, with every mass set to 25 u, melted the middle of the stack at 5000 K, held it at 3200 K for 4.5 ps, cooled it to 1400 K in 9 ps and then to 100 K, and relaxed it. r²SCAN in our DFT code at 500 eV (PAW, Γ point, dipole correction) then relaxed it for up to 12 steps, towards 0.12 eV/Å. Atoms tagged 0 stayed where the potentials put them, and those tagged 2 moved as one body. The undoped stacks' and crystalline oxides' values were calculated beforehand in our DFT code, with the same PAW files. A threshold shift is the vacuum step of a blank, which is the same stack with a layer of HfO₂, less this stack's. The learned potential is poor for open 4f shells, so it melted Y in place of Dy, and only the DFT relaxation tells the two apart. There Dy is trivalent, with its 4f electrons held in the core, so their levels are left out of the gap.", "check_against_measurements": "This method missed its check: for six elements, differences between mean shifts were 0.32 V off, where 0.25 was allowed and predicting no change gives 0.44. That supports a large change's direction, and not its size. The other quantities are unchecked. Measured with Dy alone, in other stacks: about −0.25 V from a 1 nm cap, of which an unknown share reached the interface (Van Elshocht et al., Journal of Vacuum Science and Technology B 27, 209, 2009). No measured shift was compared for Lu.", "limits": "There is no silicon channel, gate metal or fixed charge, and the layer was put at the interface by hand. The potentials have no explicit long-range electrostatics. PET-MAD's energies favour large dipoles more than r²SCAN's do, so it probably exaggerates differences between layers. The slab's free faces can set its gap. The melt's height is fixed by an assumed volume for each oxide, which the added thickness mostly repeats.", "note": "This is one small glass. Its step scatters from glass to glass by 0.6 to 1.2 V, depending on the layer, so only the mean of many is a prediction. A state's shares are as our DFT code divides it among the atoms, and another division would give other shares.", "caution": "Some of these results are doubtful; see the notes after them.", "zero_of_the_shifts": "The blank only adds HfO₂ to HfO₂, which should shift nothing, yet its vacuum step lies 0.26 ± 0.05 V from that of the stack with no layer, for an unknown cause. So the zero of these shifts is unsure by about that much, and those from the blank were mostly more negative than the measured ones.", "threshold_shift_of_all_cells_V": {"mean": -0.384, "standard_error": 0.072, "cells": 127, "mean_from_the_stack_with_no_layer": -0.117}, "r2SCAN": {"vacuum_step_hafnia_less_silica_eV": -0.461, "slab_gap_eV": 4.46, "highest_filled_state_shares": {"Si": 0.01, "O": 0.92, "Hf": 0.03, "Lu": 0.04, "Dy": 0.0}, "lowest_empty_state_shares": {"Si": 0.01, "O": 0.42, "Hf": 0.56, "Lu": 0.01, "Dy": 0.0}, "threshold_shift_V": -1.844, "largest_force_left_eV_per_angstrom": 0.091, "dopants": {"Dy": {"effective_coordination_number": 5.37, "oxygen_bond_angstrom": 2.265, "share_of_its_oxygens_on_Si": 0.77, "share_of_its_oxygens_on_Hf": 0.31}, "Lu": {"effective_coordination_number": 4.91, "oxygen_bond_angstrom": 2.191, "share_of_its_oxygens_on_Si": 0.68, "share_of_its_oxygens_on_Hf": 0.44}}, "Si_O_Si_bridges": 36, "oxygens_on_one_Si": 24, "O_O_bonds": 0}, "structure_from_the_learned_potentials": {"cell_angstrom": [10.5, 10.5, 29.0], "elements": "Si O Si Si Si O O Si O O Si O O O O O Si O Si O O O O Si O Si Si O O O O Si O O O Si Si Si O O O Si Si Si Si O Si O O O O O O Si O O Si O O O O O O O O O Si O O Si O O Hf Hf O O O O Hf O Hf O O O O O O O Hf O O O O Hf Hf O O O Hf Hf O O Hf Hf O O O Hf O O O O O O O Hf Hf O Hf O O O O O O O O Hf O Hf O Hf Hf O O Hf O Hf O Hf O Hf Hf O O Lu O O O O Dy O O O O Lu Dy O O Lu O Lu Lu Lu", "tags": "00010100000110000111010101100011010000111011011010101100001101001110101121222121112211121121222212212221221122112221221111221112121121122122111111111111111111111111", "positions_angstrom": [[4.517, 4.554, 6.168], [3.075, 4.313, 6.862], [4.161, 9.939, 6.185], [6.224, 8.008, 13.671], [8.043, 7.101, 6.251], [4.224, 0.824, 10.216], [4.951, 3.144, 5.512], [3.866, 0.668, 8.666], [1.1, 3.578, 8.528], [8.564, 9.489, 8.617], [5.426, 1.963, 6.529], [9.362, 0.866, 12.567], [5.516, 0.072, 17.934], [9.339, 2.092, 8.256], [1.422, 2.11, 6.421], [8.844, 5.83, 5.654], [1.598, 0.598, 7.002], [1.584, 3.838, 12.134], [2.398, 0.564, 13.355], [7.107, 9.974, 10.773], [9.036, 8.365, 6.313], [4.611, 3.706, 11.352], [6.899, 2.22, 7.094], [5.883, 3.852, 12.316], [2.257, 0.732, 8.48], [6.662, 6.53, 11.011], [8.301, 9.115, 10.195], [7.51, 6.721, 7.748], [4.508, 1.939, 7.883], [8.569, 0.456, 6.36], [0.383, 6.491, 14.178], [8.453, 8.852, 15.451], [5.689, 4.797, 7.275], [5.432, 7.087, 14.717], [2.621, 10.382, 5.966], [6.006, 6.187, 8.047], [9.541, 4.578, 6.37], [8.461, 1.982, 6.875], [5.975, 7.437, 12.165], [5.823, 6.229, 9.655], [9.745, 9.269, 11.017], [9.264, 9.726, 7.149], [5.417, 3.224, 15.315], [4.214, 6.837, 15.82], [1.624, 3.633, 6.975], [1.41, 0.405, 12.001], [10.402, 10.23, 12.246], [5.227, 0.574, 5.714], [7.997, 7.463, 10.615], [0.638, 4.596, 6.111], [1.732, 1.74, 14.266], [5.017, 7.252, 7.327], [0.188, 9.045, 13.33], [9.307, 0.863, 16.321], [9.304, 4.631, 8.004], [4.519, 5.859, 5.177], [5.155, 7.275, 5.7], [0.322, 10.137, 7.194], [5.797, 9.572, 13.614], [2.735, 9.745, 14.181], [6.736, 7.377, 5.316], [6.742, 2.445, 12.305], [4.384, 8.617, 5.279], [4.37, 9.854, 7.825], [6.89, 5.091, 11.764], [9.921, 3.365, 10.482], [0.034, 4.249, 11.743], [8.979, 3.137, 5.853], [7.096, 8.904, 16.348], [10.008, 3.449, 8.888], [3.85, 3.157, 15.927], [5.441, 4.08, 13.877], [3.67, 2.987, 22.303], [1.873, 6.683, 19.613], [8.913, 1.576, 21.817], [3.672, 1.615, 23.777], [1.922, 4.105, 22.0], [8.956, 2.285, 15.732], [0.171, 2.991, 22.298], [7.265, 2.738, 20.111], [5.413, 1.469, 19.636], [10.445, 5.777, 11.298], [5.418, 1.577, 21.817], [3.667, 6.875, 23.748], [0.275, 0.238, 19.492], [1.794, 8.332, 18.021], [7.147, 7.927, 20.191], [1.925, 9.362, 21.989], [5.326, 6.662, 19.732], [4.583, 5.883, 17.058], [7.17, 4.436, 23.821], [0.142, 5.476, 19.921], [3.666, 4.433, 23.823], [0.173, 8.245, 22.269], [5.418, 5.583, 23.386], [8.918, 4.102, 22.006], [7.218, 0.223, 19.863], [3.676, 9.671, 23.807], [8.923, 0.321, 23.394], [10.478, 9.19, 18.217], [5.418, 4.103, 22.011], [0.172, 4.435, 23.815], [7.173, 8.242, 22.273], [1.995, 1.885, 16.241], [0.169, 6.875, 23.741], [5.416, 6.83, 21.794], [3.671, 2.692, 20.215], [8.867, 6.535, 19.637], [5.427, 9.36, 21.992], [1.922, 6.835, 21.79], [3.571, 0.231, 19.656], [1.954, 2.673, 18.191], [7.167, 1.617, 23.778], [0.174, 9.673, 23.807], [0.172, 1.616, 23.768], [8.933, 1.413, 19.704], [3.674, 8.243, 22.27], [7.167, 6.875, 23.749], [7.336, 3.887, 18.106], [3.536, 8.046, 20.072], [9.018, 5.234, 17.988], [0.171, 8.014, 20.033], [8.914, 6.832, 21.791], [7.177, 9.672, 23.812], [6.93, 5.468, 19.367], [3.703, 5.518, 19.769], [5.398, 8.108, 18.371], [1.922, 5.583, 23.379], [8.81, 8.077, 18.354], [7.167, 2.989, 22.304], [0.208, 2.753, 20.156], [7.08, 9.244, 18.467], [8.92, 5.583, 23.381], [3.14, 0.342, 16.882], [9.035, 2.734, 18.225], [5.425, 0.321, 23.396], [1.926, 1.579, 21.815], [0.226, 4.117, 18.311], [8.922, 9.36, 21.989], [1.925, 0.321, 23.393], [0.4, 0.559, 16.632], [1.985, 1.493, 19.803], [3.695, 9.259, 18.258], [5.469, 2.951, 18.341], [9.917, 8.446, 16.089], [3.666, 4.201, 18.044], [0.891, 3.691, 16.186], [8.694, 10.43, 15.086], [6.549, 3.938, 16.256], [3.743, 1.252, 12.722], [5.062, 10.336, 15.651], [9.744, 3.945, 13.142], [8.727, 0.165, 17.753], [5.899, 1.707, 14.973], [2.843, 6.346, 15.045], [8.492, 2.316, 13.705], [9.678, 7.226, 12.585], [7.902, 7.989, 14.066], [3.86, 8.386, 16.277], [1.389, 4.702, 14.418], [1.782, 5.427, 18.036], [5.727, 0.546, 11.909], [2.981, 2.519, 11.193], [1.449, 8.165, 15.03]]}, "structure_after_r2SCAN": {"cell_angstrom": [10.5, 10.5, 29.0], "elements": "Si O Si Si Si O O Si O O Si O O O O O Si O Si O O O O Si O Si Si O O O O Si O O O Si Si Si O O O Si Si Si Si O Si O O O O O O Si O O Si O O O O O O O O O Si O O Si O O Hf Hf O O O O Hf O Hf O O O O O O O Hf O O O O Hf Hf O O O Hf Hf O O Hf Hf O O O Hf O O O O O O O Hf Hf O Hf O O O O O O O O Hf O Hf O Hf Hf O O Hf O Hf O Hf O Hf Hf O O Lu O O O O Dy O O O O Lu Dy O O Lu O Lu Lu Lu", "tags": "00010100000110000111010101100011010000111011011010101100001101001110101121222121112211121121222212212221221122112221221111221112121121122122111111111111111111111111", "positions_angstrom": [[4.517, 4.554, 6.168], [3.075, 4.313, 6.862], [4.161, 9.939, 6.185], [5.958, 8.158, 13.527], [8.043, 7.101, 6.251], [4.211, 0.853, 10.189], [4.951, 3.144, 5.512], [3.866, 0.668, 8.666], [1.1, 3.578, 8.528], [8.564, 9.489, 8.617], [5.426, 1.963, 6.529], [9.311, 1.142, 12.289], [4.996, 0.439, 17.597], [9.339, 2.092, 8.256], [1.422, 2.11, 6.421], [8.844, 5.83, 5.654], [1.598, 0.598, 7.002], [1.657, 4.177, 11.853], [2.229, 0.822, 13.094], [6.993, 10.128, 10.693], [9.036, 8.365, 6.313], [4.637, 3.824, 10.915], [6.899, 2.22, 7.094], [5.698, 4.025, 12.101], [2.257, 0.732, 8.48], [6.524, 6.658, 10.986], [8.177, 9.218, 10.178], [7.51, 6.721, 7.748], [4.508, 1.939, 7.883], [8.569, 0.456, 6.36], [0.33, 6.796, 14.085], [8.062, 9.094, 15.197], [5.689, 4.797, 7.275], [5.219, 7.287, 14.654], [2.621, 10.382, 5.966], [6.006, 6.187, 8.047], [9.541, 4.578, 6.37], [8.461, 1.982, 6.875], [5.68, 7.516, 12.056], [5.748, 6.274, 9.625], [9.609, 9.369, 10.986], [9.264, 9.726, 7.149], [4.851, 3.554, 14.989], [3.986, 7.11, 15.733], [1.624, 3.633, 6.975], [1.297, 0.49, 11.75], [10.283, 10.413, 12.111], [5.227, 0.574, 5.714], [7.84, 7.598, 10.624], [0.638, 4.596, 6.111], [1.415, 1.968, 13.922], [5.017, 7.252, 7.327], [0.019, 9.314, 13.279], [8.796, 1.155, 15.904], [9.304, 4.631, 8.004], [4.519, 5.859, 5.177], [5.155, 7.275, 5.7], [0.322, 10.137, 7.194], [5.516, 9.713, 13.416], [2.622, 10.056, 13.989], [6.736, 7.377, 5.316], [6.612, 2.665, 12.238], [4.384, 8.617, 5.279], [4.37, 9.854, 7.825], [6.815, 5.234, 11.741], [9.902, 3.576, 10.468], [0.136, 4.656, 11.517], [8.979, 3.137, 5.853], [6.674, 9.186, 16.048], [10.008, 3.449, 8.888], [3.255, 3.684, 15.548], [4.922, 4.309, 13.499], [3.134, 3.384, 21.894], [1.342, 7.024, 19.233], [8.377, 1.973, 21.408], [3.136, 2.012, 23.368], [1.387, 4.502, 21.592], [8.47, 2.554, 15.247], [-0.365, 3.388, 21.889], [6.742, 3.133, 19.693], [4.904, 1.826, 19.247], [10.49, 6.158, 11.029], [4.883, 1.974, 21.408], [3.132, 7.272, 23.339], [-0.247, 0.63, 19.092], [1.294, 8.689, 17.539], [6.627, 8.282, 19.804], [1.389, 9.759, 21.58], [4.795, 6.99, 19.291], [4.304, 6.258, 17.085], [6.635, 4.832, 23.412], [-0.395, 5.852, 19.499], [3.131, 4.83, 23.414], [-0.362, 8.642, 21.86], [4.883, 5.98, 22.978], [8.383, 4.499, 21.597], [6.72, 0.616, 19.507], [3.14, 10.068, 23.398], [8.387, 0.718, 22.986], [9.985, 9.538, 17.857], [4.882, 4.5, 21.602], [-0.363, 4.832, 23.407], [6.637, 8.639, 21.864], [1.474, 2.16, 15.908], [-0.366, 7.272, 23.332], [4.88, 7.227, 21.386], [3.134, 3.102, 19.783], [8.315, 6.883, 19.256], [4.892, 9.757, 21.583], [1.387, 7.232, 21.382], [3.045, 0.615, 19.336], [1.426, 3.008, 17.819], [6.632, 2.014, 23.369], [-0.361, 10.07, 23.398], [-0.364, 2.013, 23.359], [8.41, 1.824, 19.289], [3.139, 8.64, 21.862], [6.632, 7.272, 23.34], [6.794, 4.283, 17.71], [2.972, 8.414, 19.671], [8.479, 5.617, 17.57], [-0.287, 8.408, 19.645], [8.379, 7.228, 21.382], [6.641, 10.069, 23.403], [6.443, 5.822, 19.048], [3.132, 5.888, 19.493], [4.898, 8.548, 18.081], [1.386, 5.98, 22.97], [8.31, 8.458, 18.038], [6.632, 3.386, 21.895], [-0.343, 3.144, 19.734], [6.591, 9.623, 18.138], [8.384, 5.98, 22.973], [2.609, 0.662, 16.569], [8.477, 3.111, 17.768], [4.89, 0.718, 22.987], [1.39, 1.976, 21.406], [-0.321, 4.486, 17.873], [8.387, 9.757, 21.581], [1.39, 0.718, 22.984], [-0.111, 0.881, 16.248], [1.433, 1.836, 19.422], [3.188, 9.638, 17.963], [4.956, 3.285, 17.935], [9.513, 8.718, 15.849], [3.124, 4.484, 17.851], [0.371, 3.966, 15.821], [8.265, 10.637, 14.721], [6.006, 4.31, 15.862], [3.552, 1.562, 12.498], [4.596, 10.563, 15.339], [9.842, 4.465, 12.929], [8.211, 0.54, 17.36], [5.183, 1.994, 14.778], [2.692, 6.561, 14.941], [8.561, 2.79, 13.217], [9.599, 7.409, 12.524], [7.63, 8.141, 13.851], [3.469, 8.646, 16.047], [1.363, 4.979, 14.268], [1.287, 5.76, 17.642], [5.615, 0.73, 11.856], [2.916, 2.761, 10.884], [1.276, 8.474, 15.0]]}, "notes_on_the_results": {"known_limit": "Where our DFT code holds a lanthanide's 4f shell in the core, it uses pslibrary's PAW files with an added f projector. That projector was set by agreement with VASP, so a repeat in VASP isn't wholly independent. "}, "run_times": ["melt and quench of 2 cells with the learned potential PET-MAD, 64 runs (164 atoms): 2,667 to 5,602 s each on 4 vCPUs (AMD EPYC, Intel Xeon).", "r²SCAN relaxation in our DFT code, 127 runs (164 atoms): 112 to 2,844 s each on 16 vCPUs (AMD EPYC, Intel Xeon).", "HSE06 single point in our DFT code, 4 runs (164 atoms): 563 to 2,771 s each on 16 vCPUs (AMD EPYC, Intel Xeon)."]}